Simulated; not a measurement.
{"formula": "Sc4CON2", "space_group": "I4/mmm", "property": "surface energy and work function", "of": {"face": "(1 0 1)", "terminations": ["ScO, with ScN at 1.02 Å beneath it as cut", "ScN, with ScC at 1.00 Å beneath it as cut"]}, "method": {"name": "r²SCAN on a slab", "program": "dft", "known_error": "In our r²SCAN tests, work functions were 0.2 eV too low on average and up to 0.7 (37 faces of 16 crystals), and five elements' mean surface energies within 21% of measurement; compounds' are untested."}, "notes": ["The surface stress is rough: in our test on one face of a metal, it went from 0.8 to 1.9 N/m with the mesh and the thickness.", "The cut breaks 13.1 Sc–N (2.26 to 2.27 Å), 8.7 Sc–O (2.26 to 2.32 Å) and 4.4 Sc–C (2.26 Å) bonds per nm², for the two new faces together.", "The slab's two sides differ, so its energy and stress are their means, and any pair of numbers is in the order of the terminations.", "The slab is bare and stoichiometric. A learned potential (PET-OMat) chose its cut and starting positions, from which r²SCAN relaxed it, with its middle held. A reconstruction may have been missed, and no other thickness was tried."], "caution": "The crystal's structure or ground state is in some doubt; see the notes after the results.", "structure": {"cell": {"a": 4.522, "c": 9.09}, "sites": [["Sc", "4c", 0, 0.5, 0], ["Sc", "4e", 0, 0, 0.2452], ["C", "2a", 0, 0, 0], ["O", "2b", 0, 0, 0.5], ["N", "4d", 0, 0.5, 0.25]], "relaxed_in": "r²SCAN", "starting_structure": "a calculated one from the Alexandria database", "slab": {"atoms": 24, "thickness_A": 12.1, "surface_cell": {"a": 4.52, "b": 5.56, "gamma": 114.0}}}, "values": {"mean_surface_energy_J_per_m2": 2.03, "work_function_eV": [1.4, 3.61], "mean_tensile_surface_stress_averaged_over_directions_N_per_m": 0.4, "outer_atoms_move_out_from_slab_middle_A": [{"Sc": -0.14, "O": -0.07}, {"Sc": -0.1, "N": -0.14}]}, "ground_state": {"method": "r²SCAN", "program": "dft", "energy_above_hull_meV_per_atom": 5, "magnetic_order": "none"}, "notes_on_the_results": {"notes": ["Another cut of this face gives 1.99 J/m².", "The remaining notes are on the crystal's structure and ground state.", "The ground state's bands, in r²SCAN, touch or overlap only slightly, and that functional can close a real gap."]}, "run_times": {"this_property": ["The learned potential PET-OMat, first guess at the structure, which DFT may not use (8 atoms): 12 s on 4 vCPUs (AMD EPYC).", "The learned potential PET-OMat, screening and relaxations of candidate slabs, 3 runs (at most 112 atoms): from 21 s (1 face) to 2.0 min (12 faces) on 16 vCPUs (AMD EPYC), summing to 3.0 min.", "r²SCAN relaxation in a fixed cell, 4 runs (cell with vacuum): from 20 s (24 atoms, 64 k-points, 4 steps) to 78 s (48 atoms, 32 k-points, 6 steps) on 16 vCPUs, summing to 2.3 min.", "r²SCAN single point, 6 runs: from 18 s (16 atoms, 1,224 k-points) to 47 s (40 atoms, 72 k-points, cell with vacuum) on 16 vCPUs, summing to 3.0 min.", "r²SCAN single point, 2 runs (8 atoms): 29 s (2,160 k-points) and 95 s (2,448 k-points) on 4 vCPUs.", "r²SCAN single point with band energies (48 atoms, 72 k-points, bands at 18 k-points, cell with vacuum): 66 s on 16 vCPUs (AMD EPYC).", "Together these used 2.7 vCPU-hours.", "These runs were for 4 cuts of its faces together."]}}